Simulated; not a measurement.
{"formula": "PtSbSe", "space_group": "Pmn2_1", "property": "relaxed structure and formation energy", "method": {"name": "r²SCAN", "program": "our DFT code", "known_error": "On compounds other than oxides and halides in our tests, it missed measured formation enthalpies by 0.06 eV per atom and volumes by 1.6% on average. Its competing phases and elements may have used any of our builds. Put on one zero, their energies agreed within 0.13 meV per atom in nine of ten, but about one magnetic run in fifty ended in another state."}, "notes": ["A learned potential took the relaxation's first steps, and DFT finished it. No distortion of lower symmetry was looked for, except any that an order of spins or orbitals brings, so the crystal may be unstable against one.", "The values with spin–orbit coupling rest on a further run, with no atom moved. All the others leave it out. In our tests on six compounds, our DFT code and VASP differed by 0.01 eV per atom on average in the coupling's effect on the formation energy.", "The hull is built from a list of measured and predicted phases of these elements, in the same method. Most of those were relaxed by a learned potential and then loosely by DFT, which in a few left the potential's cell as it was.", "In our tests the cohesive energies of 22 transition metals missed by 0.4 eV per atom on average, and a compound carries its elements' errors in proportion.", "The states at the Fermi level are averaged over about 0.1 eV.", "The formation energy is relative to fcc Pt, rhombohedral Sb and trigonal Se."], "structure": {"cell": {"a": 4.078, "b": 5.247, "c": 6.343}, "sites": [["Pt", "2a", 0, 0.2462, 0], ["Sb", "2a", 0, 0.0393, 0.378], ["Se", "2a", 0, 0.4552, 0.6271]], "relaxed_in": "r²SCAN", "before_relaxation": {"source": "a calculated one from the Alexandria database", "space_group": "Pmn2_1", "cell": {"a": 4.118, "b": 5.27, "c": 6.374}, "sites": [["Pt", "2a", 0, 0.2495, 0], ["Sb", "2a", 0, 0.0369, 0.3774], ["Se", "2a", 0, 0.4575, 0.6272]]}}, "values": {"formation_energy_eV_per_atom": -0.452, "energy_above_hull_meV_per_atom": 42, "cohesive_energy_eV_per_atom": 4.04, "band_gap_eV": 0.0, "states_at_fermi_level_per_eV_per_atom": 0.51, "unenhanced_sommerfeld_coefficient_mJ_per_K2_per_mol_of_atoms": 1.21, "density_g_per_cm3": 9.69, "volume_Å3_per_atom": 22.62, "magnetic_order": "none", "formation_energy_with_spin_orbit_eV_per_atom": -0.428, "band_gap_with_spin_orbit_eV": 0.0, "states_at_fermi_level_with_spin_orbit_per_eV_per_atom": 0.53, "dimensions_of_bonding": 3, "is_polar": true, "nearest_neighbours_Å": {"Pt–Se": 2.61, "Pt–Sb": 2.63}, "neighbours": {"Pt": "3 Se (1 at 2.61 and 2 at 2.69 Å) and 3 Sb (1 at 2.63 and 2 at 2.65 Å)", "Sb": "3 Pt (1 at 2.63 and 2 at 2.65 Å) and 1 Se at 2.69 Å [1 more Se at 3.45 Å]", "Se": "3 Pt (1 at 2.61 and 2 at 2.69 Å) and 1 Sb at 2.69 Å [SePt₃Sb tetrahedron, angles 98 to 121°]"}, "shortest_distances_of_other_pairs_Å": {"Sb–Sb": 3.79}, "lowest_mixture_of_other_formulas": [{"formula": "PtSb2", "space_group": "Pa-3", "share_of_atoms": 0.5, "formation_energy_eV_per_atom": -0.53, "structure_is_from": "the Materials Project"}, {"formula": "PtSe2", "space_group": "P-3m1", "share_of_atoms": 0.5, "formation_energy_eV_per_atom": -0.458, "structure_is_from": "the Materials Project"}], "energy_above_that_mixture_meV_per_atom": 42}, "notes_on_the_results": {"notes": ["Through its 3 Se, Pt shares corners with 6 Pt (Pt–Se–Pt 98 to 121°). That count leaves out Sb.", "Another structure of this formula, one from the Materials Project in space group P2_13, lies 20 meV per atom below the crystal. That structure has a formation energy of −0.472 eV per atom and 21.8 Å³ per atom, and is listed with 12 atoms in its primitive cell. On its own mesh of k-points, that structure's gap is zero in r²SCAN. The Materials Project or the COD lists a sample in that space group.", "No lower state came from starting with parallel or opposed spins."]}, "run_times": {"relaxation_and_ground_state": ["The learned potential PET-MAD, first guess at the structure, which DFT may not use (6 atoms): 13 s on 4 vCPUs (AMD EPYC).", "Our DFT code, r²SCAN single point, 11 runs: from 11 s (6 atoms, 240 k-points, light settings) to 25 s (6 atoms, 630 k-points) on 4 vCPUs (AMD EPYC), summing to 3.4 min.", "Our DFT code, r²SCAN single point, 2 runs (12 atoms, spin-polarised, light settings): 11 s (147 k-points) and 12 s (120 k-points) on 16 vCPUs (AMD EPYC).", "Our DFT code, r²SCAN relaxation (6 atoms, 280 k-points, 6 steps): 28 s on 4 vCPUs (AMD EPYC).", "Our DFT code, r²SCAN single point with band energies (6 atoms, 320 k-points, bands at 290 k-points): 11 s on 16 vCPUs (AMD EPYC).", "Our DFT code, r²SCAN single point with density of states (6 atoms, 180 k-points, 1,440-point k-mesh for the density of states): 24 s on 4 vCPUs (AMD EPYC).", "Our DFT code, r²SCAN+SOC single point with density of states (6 atoms, 180 k-points, 1,440-point k-mesh for the density of states): 32 s on 16 vCPUs (AMD EPYC).", "Together these used 35 vCPU-minutes."]}}